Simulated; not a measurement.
{"film": "amorphous GeO₂", "guest": "Cd", "charge": "+2", "method": "Plane-wave PAW DFT in our DFT code, at Γ, in fixed periodic cells with one added atom of the guest. Many starts were proposed by a learned potential, and r²SCAN found every structure here, with a cutoff of 330 eV, coarse grids and a held total spin. Energies are single points at those structures, with a free spin and the program's search for lower electronic states, in r²SCAN, r²SCAN+rVV10 and PBEsol at 570 eV, and in HSE06 and DD-PBE0 at 510 eV. (The cutoffs are smooth, and the program's warnings quote their upper ends, 10% higher.) Another method may prefer another site, spin or path than r²SCAN's. DD-PBE0 is PBE0 with 1/ε∞ of exact exchange, here 0.4. A full shell with a wide gap was tested for a magnetic state only in r²SCAN. There is no spin–orbit coupling, and no thermal or zero-point term. A cell's highest filled and lowest empty Kohn–Sham levels are given where they lie at the guest, shifted for its images, which can put them outside the gap.", "cells": "The film is modelled by 6 periodic cells, with no surface, which were chosen from 11 for a low energy and a wide gap. First the learned potential PET-MAD-S 1.6 quenched them from the melt at a median rate of about 60 K/ps, with springs to keep hot anions from pairing. r²SCAN, in an earlier build of our DFT code, then aged each by keeping whichever of over 100 local disturbances lowered it, and r²SCAN+rVV10 relaxed it to zero stress. This record uses 2 of them.", "check_against_measurements": "This film and charge haven't been checked. In the method's main check, which it missed, singly charged ions' barriers in SiO₂ and As₂Se₃ were about a quarter too low. Six looser comparisons were from 56% too low to 31% too high, and four disputed or doubtful measurements were missed by factors of 2 to 9.", "known_errors": "Cells' barriers scatter by a median 21% of their mean. A missed chain leaves a barrier too high, and a missed site too low. Searched twice as hard from another seed, 11 barriers under 2.8 eV moved by a mean of 7% (37% at worst). Higher ones are usually too high: 11 moved by a mean of 12% (39% at worst), mostly downwards. The RPA, at r²SCAN's structures, differed from 113 full shells' barriers by a mean of 4%, and VASP's r²SCAN from 14 barriers by 1%. In cells four times as large, 9 barriers at charge +1 moved by a mean of 1.4%, and 3 other saddles weren't found again. Real films have rarer and deeper traps, and other defects, than a few small cells do.", "film_alone": {"atoms_in_a_cell": {"Ge": 36, "O": 72}, "density_g_per_cm3": 3.45, "r²SCAN_permittivity_at_Γ_as_a_median_of_three_cells": {"static": 5.12, "optical": 2.5}, "gap_at_Γ_eV": {"r²SCAN": 4.08, "r²SCAN+rVV10": 4.04, "PBEsol": 3.39, "HSE06": 5.33, "DD-PBE0": 7.73}}, "definitions": "A cell's barrier is the highest top on the lowest chain of hops found that takes the guest from its lowest site to a site at least 10 Å away, and counts from the lowest site. The search, in r²SCAN, pulled the guest from the low sites in many directions, ran elastic bands between some of them, converged the saddles that mattered, and relaxed to both sides of each. The other methods were run only at the first site and r²SCAN's one or two highest tops, so they can miss their own highest. It's that atom's own barrier, with no field and no other defect. The charge is the whole cell's, and the barrier has no correction for its images. The film's strain energy is that of its atoms as they stand, with the guest taken away, over the untouched film. Its lasting change compares the last site with the first, each emptied and relaxed. Two of the film's atoms count as bonded up to 0.33 Å over their covalent radii's sum, unless both are Si, Ge, B or P and they share two or more N, O or C neighbours. A bond is listed as broken or made only if their distance also changes by over 0.5 Å, and a metal's contacts with metals, Si or Ge aren't listed.", "this_charge's_mean_energy_over_the_stablest_at_mid-gap_eV": {"r²SCAN": 0.0, "HSE06": 0.0}, "mean_barrier_eV": {"r²SCAN": 1.2, "r²SCAN+rVV10": 1.21, "PBEsol": 1.11, "HSE06": 1.15, "DD-PBE0": 1.2}, "methods_spread_percent_of_r²SCAN's": 8, "methods_agree_on_the_cells'_order": false, "rates": {"about": "log₁₀ of the rate a second of such a move, from each method's mean barrier, with an assumed prefactor of 10¹³ a second, no field, and the film and the charge unchanged. An error of 0.2 eV is 1.5 powers of ten at 400 °C.", "100 °C": {"r²SCAN": -3.2, "r²SCAN+rVV10": -3.3, "PBEsol": -2.0, "HSE06": -2.5, "DD-PBE0": -3.2, "r²SCAN's_slowest_and_fastest_cells": [-3.7, -2.7]}, "400 °C": {"r²SCAN": 4.0, "r²SCAN+rVV10": 3.9, "PBEsol": 4.7, "HSE06": 4.4, "DD-PBE0": 4.0, "r²SCAN's_slowest_and_fastest_cells": [3.7, 4.3]}}, "by_cell": {"cell 1": {"search": "161 pulls and 9 bands met 30 sites and 16 converged saddles, in 5,781 force calls, of which the last 3,751 gained little or nothing.", "barrier_eV": {"r²SCAN": 1.16, "r²SCAN+rVV10": 1.14, "PBEsol": 1.12, "HSE06": 1.18, "DD-PBE0": 1.16}, "r²SCAN": {"lowest_site": {"film's_bonds_changed": "none", "neighbours_Å": "O 2.21, O 2.21, O 2.33, O 2.38, O 2.41", "guest's_Bader_charge_e": 1.42, "cell's_moment_μB": 0, "film's_strain_energy_eV": 1.51, "atoms_within_3.6_Å_of_the_guest_xyz": "O -0.64 1.59 1.39; O 0.36 -2.17 -0.18; O 1.85 -0.68 1.25; O -0.88 0.65 -2.12; O 0.78 2.16 -0.74; Ge 1.97 -2.33 0.60; Ge 0.13 3.05 0.64; Ge 0.20 2.06 -2.42; O -0.93 -0.41 3.12; O -1.63 -2.03 -2.05; Ge -1.03 -0.81 -3.15; O 0.68 -1.09 -3.21; Ge -0.54 -3.20 -1.35; Ge -1.45 1.25 2.95"}, "highest_top": {"distance_from_the_lowest_site_Å": 7.8, "film's_bonds_changed_since_then": "none", "neighbours_Å": "O 2.12, O 2.20, O 2.23, O 2.34", "guest's_Bader_charge_e": 1.39, "cell's_moment_μB": 0, "film's_strain_energy_eV": 2.0, "atoms_within_3.6_Å_of_the_guest_xyz": "O -1.18 -1.55 0.84; O 1.67 1.11 0.92; O -1.64 0.36 -1.46; O 0.14 2.17 -0.88; O 0.97 -1.14 2.32; Ge -0.74 -1.30 2.58; Ge -0.84 1.72 -2.29; Ge 2.40 -0.23 1.88; Ge 1.72 2.54 -0.18; O -1.42 0.26 2.85; O 3.05 -1.21 0.63; O 2.45 -0.65 -2.33; Ge -2.31 -2.67 -0.01; O 0.21 0.93 -3.42; Ge -3.36 -0.03 -1.16"}, "hops": [{"top_eV": 0.91, "neighbours_at_the_top_Å": "O 2.29, O 2.34, O 2.40, O 2.47", "next_site_eV": 0.06, "neighbours_there_Å": "O 2.26, O 2.28, O 2.33, O 2.37, O 2.47", "guest_moves_Å": 6.0, "film's_largest_move_Å": 0.6, "lesser_sites_passed": 1}, {"top_eV": 1.16, "neighbours_at_the_top_Å": "O 2.12, O 2.20, O 2.23, O 2.34", "next_site_eV": 0.25, "neighbours_there_Å": "O 2.22, O 2.30, O 2.31, O 2.46, O 2.47, O 2.48", "guest_moves_Å": 3.9, "film's_largest_move_Å": 0.6}, {"top_eV": 0.63, "top_is": "the highest point of a pull or a band, as no saddle converged", "neighbours_at_the_top_Å": "O 2.16, O 2.22, O 2.33, O 2.62", "next_site_eV": 0.4, "neighbours_there_Å": "O 2.29, O 2.29, O 2.33, O 2.37, O 2.40", "guest_moves_Å": 1.4, "film's_largest_move_Å": 0.3}], "film's_bonds_changed_at_the_end": "none", "lasting_change_in_the_film_eV": 0.0}}, "cell 2": {"search": "231 pulls and 14 bands met 38 sites and 18 converged saddles, in 6,576 force calls, of which the last 3,670 gained little or nothing.", "barrier_eV": {"r²SCAN": 1.24, "r²SCAN+rVV10": 1.28, "PBEsol": 1.1, "HSE06": 1.12, "DD-PBE0": 1.23}, "r²SCAN": {"lowest_site": {"film's_bonds_changed": "none", "neighbours_Å": "O 2.21, O 2.26, O 2.33, O 2.41, O 2.45", "guest's_Bader_charge_e": 1.45, "cell's_moment_μB": 0, "film's_strain_energy_eV": 1.35, "atoms_within_3.6_Å_of_the_guest_xyz": "O -1.96 -0.92 0.47; O 2.19 -0.48 -0.31; O -0.32 1.79 -1.45; O 0.76 2.08 0.97; O 0.42 -1.01 -2.20; O -1.13 0.60 2.45; Ge -0.13 3.05 -0.20; Ge 2.17 -1.19 -1.98; Ge -2.59 -0.28 2.01"}, "highest_top": {"distance_from_the_lowest_site_Å": 5.6, "film's_bonds_changed_since_then": "none", "neighbours_Å": "O 2.19, O 2.25, O 2.35, O 2.49", "guest's_Bader_charge_e": 1.43, "cell's_moment_μB": 0, "lowest_empty_level": {"over_the_film's_valence_edge_eV": 1.95, "share_on_the_guest": 0.41}, "film's_strain_energy_eV": 2.04, "atoms_within_3.6_Å_of_the_guest_xyz": "O 1.88 0.99 0.55; O -1.00 -1.91 -0.66; O 0.87 1.28 -1.77; O -1.42 0.28 -2.02; Ge 2.54 1.00 -1.18; Ge -0.01 0.46 -3.09; O 2.71 -0.76 -1.37; Ge -2.24 -1.28 -1.84; O -0.64 2.97 1.16; O 2.90 -1.25 1.54; O -0.17 -3.15 1.60; Ge 3.01 0.45 1.85"}, "hops": [{"top_eV": 0.96, "neighbours_at_the_top_Å": "O 2.32, O 2.35, O 2.37", "next_site_eV": 0.64, "neighbours_there_Å": "O 2.19, O 2.28, O 2.28, O 2.41, O 2.43", "guest_moves_Å": 4.2, "film's_largest_move_Å": 0.4}, {"top_eV": 1.24, "neighbours_at_the_top_Å": "O 2.19, O 2.25, O 2.35, O 2.49", "next_site_eV": 0.22, "neighbours_there_Å": "O 2.21, O 2.25, O 2.27, O 2.45, O 2.51", "guest_moves_Å": 3.3, "film's_largest_move_Å": 0.7}, {"top_eV": 0.98, "neighbours_at_the_top_Å": "O 2.15, O 2.19, O 2.55", "next_site_eV": 0.03, "neighbours_there_Å": "O 2.25, O 2.28, O 2.34, O 2.35, O 2.41", "guest_moves_Å": 3.3, "film's_largest_move_Å": 0.6}, {"top_eV": 1.1, "neighbours_at_the_top_Å": "O 2.22, O 2.31, O 2.34, O 2.68", "next_site_eV": 1.05, "neighbours_there_Å": "O 2.27, O 2.27, O 2.31, O 2.36", "guest_moves_Å": 3.2, "film's_largest_move_Å": 0.6}], "film's_bonds_changed_at_the_end": "none", "lasting_change_in_the_film_eV": 0.0}}}, "run_times": ["further relaxations at one charge, in r²SCAN at the searches' cutoff, in our DFT code, 2 runs (109 atoms): 55 to 63 s each on one H100.", "a stretch of the search for hops, in r²SCAN at the searches' cutoff, in our DFT code, 2 runs (109 atoms): 674 to 720 s each on one H100.", "single points in r²SCAN, with the search for lower states, in our DFT code, 5 runs (108 to 109 atoms): 132 to 477 s each on 8 vCPUs (AMD EPYC 9755).", "single points in r²SCAN, then r²SCAN+rVV10, then PBEsol, with the search for lower states, in our DFT code, 5 runs (109 atoms): 113 to 244 s each on 8 vCPUs (AMD EPYC 9755).", "single points in HSE06, then DD-PBE0, with the search for lower states, in our DFT code, 5 runs (109 atoms): 15 to 24 s each on one H100.", "relaxations of the film with the guest taken out, in r²SCAN at the searches' cutoff, in our DFT code, 2 runs (108 atoms): 213 to 253 s each on 4 vCPUs (AMD EPYC 9755)."]}